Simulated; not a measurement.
{"formula": "Cs2PtCl4", "space_group": "P4/mmm", "property": "Seebeck coefficient against doping and temperature", "of": {"carriers": "holes"}, "method": {"name": "Boltzmann equation at a constant relaxation time, on r²SCAN's bands with spin–orbit coupling and without rVV10", "program": "The DFT code and BoltzTraP2 26.3.1", "known_error": "In our only tests with gaps over 1 eV in r²SCAN, on three oxides and TiCoSb, whose gaps reach 2.2 eV, it fell short of all 14 measured coefficients, typically by a third."}, "notes": ["BoltzTraP2 interpolated the bands from 63 k-points that symmetry leaves distinct, and misses further points near the edges by about 1 meV.", "Each mass is that of one parabolic band with as many holes and the same conductivity or Seebeck coefficient.", "The values without an axis are for grains of all orientations side by side.", "While one sign of carrier conducts, the coefficient depends on how the relaxation time changes with energy, and not on its length. The second set of values has scattering in proportion to the density of states, which in doped crystals missed measurements by more, nearly always falling short, and sometimes had the wrong sign.", "Doping only moves the Fermi level in the static crystal's bands, which is crude at 10²¹ per cm³. Phonon drag and polarons are left out, and whether the crystal can be so doped or so heated isn't calculated.", "The remaining notes are on the crystal's structure and ground state.", "In our tests on compounds of Rh, Ir, Pd, Pt or Au with oxygen or a halogen, the gap in r²SCAN+rVV10 was typically 30 to 50% narrower than HSE06's, which may itself be too wide.", "With spin–orbit coupling a gap in r²SCAN+rVV10 is usually too narrow, so it needn't be nearer the real one than the gap without."], "caution": "Some of these results are doubtful; see the notes after them.", "values": {"net_doping_per_cm3": [1e+18, 1e+19, 1e+20, 1e+21], "seebeck_coefficient_microvolt_per_K": {"300 K": [667, 469, 274, 98], "600 K": [762, 564, 366, 175], "900 K": [803, 605, 406, 210]}, "seebeck_coefficient_with_scattering_by_density_of_states_microvolt_per_K": {"300 K": [600, 402, 208, 33], "600 K": [713, 515, 318, 132], "900 K": [771, 573, 375, 183]}, "seebeck_coefficient_by_axis_microvolt_per_K": {"a": {"300 K": [661, 463, 267, 85], "600 K": [734, 535, 337, 137], "900 K": [763, 565, 366, 164]}, "c": {"300 K": [682, 484, 290, 123], "600 K": [806, 607, 410, 225], "900 K": [846, 647, 449, 253]}}, "conductivity_over_relaxation_time_1e18_per_ohm_m_s": {"300 K": [0.0035, 0.035, 0.33, 2.1], "600 K": [0.0015, 0.015, 0.14, 1.2], "900 K": [0.00095, 0.0095, 0.094, 0.84]}, "conductivity_over_relaxation_time_by_axis_1e18_per_ohm_m_s": {"a": {"300 K": [0.0036, 0.036, 0.34, 2.1], "600 K": [0.0013, 0.013, 0.13, 0.99], "900 K": [0.00074, 0.0074, 0.072, 0.6]}, "c": {"300 K": [0.0032, 0.032, 0.31, 2.1], "600 K": [0.0017, 0.017, 0.17, 1.5], "900 K": [0.0014, 0.014, 0.14, 1.3]}}, "fermi_level_below_the_valence_band_top_eV": {"300 K": [-0.15, -0.09, -0.03, 0.05], "600 K": [-0.37, -0.25, -0.13, 0.0], "900 K": [-0.61, -0.43, -0.25, -0.06]}, "conductivity_mass_in_electron_masses": {"300 K": [8.1, 8.1, 8.6, 13], "600 K": [19, 19, 20, 24], "900 K": [30, 30, 30, 34]}, "seebeck_mass_in_electron_masses": {"300 K": [3.8, 3.8, 3.8, 3.5], "600 K": [4.0, 4.0, 4.0, 3.8], "900 K": [3.7, 3.7, 3.7, 3.5]}, "highest_power_factor_over_relaxation_time_1e10_W_per_m_K2_s": {"300 K": 3.0, "600 K": 3.6, "900 K": 3.7}, "doping_at_that_power_factor_per_cm3": {"300 K": 3e+20, "600 K": 8e+20, "900 K": 1e+21}, "seebeck_coefficient_at_that_power_factor_microvolt_per_K": {"300 K": 185, "600 K": 193, "900 K": 210}, "gap_of_these_bands_eV": 2.08}, "structure": {"cell": {"a": 7.274, "c": 4.703}, "sites": [["Cs", "2e", 0, 0.5, 0.5], ["Pt", "1a", 0, 0, 0], ["Cl", "4j", 0.2251, 0.2251, 0]], "relaxed_in": "r²SCAN+rVV10", "starting_structure": "a calculated one from the Materials Project"}, "ground_state": {"method": "r²SCAN+rVV10", "program": "dft", "energy_above_hull_meV_per_atom": 45, "magnetic_order": "none"}, "notes_on_the_results": {"notes": ["The holes are so heavy that they may hop rather than move in bands, which the calculation assumes.", "The bands have a gap of 2.08 eV, against a gap of 2.38 eV without spin–orbit coupling.", "Within 0.3 eV of their top, the valence bands have maxima at M (one valley), at Z (one valley, 0.10 eV lower) and at Z (one valley, 0.13 eV lower). Valleys with a barrier of under 15 meV between them count as one.", "The highest power factor is sought among the dopings of 10¹⁷ to 10²¹ per cm³ that give the coefficient the carriers' own sign, and leave the Fermi level within 0.5 eV of the gap. At 900 K it is still rising at one of those limits.", "The remaining notes are on the crystal's structure and ground state.", "The crystal's relaxation began in space group Cmcm with 14 atoms in the primitive cell, and ended within 0.03 Å of the higher symmetry of space group P4/mmm."]}, "run_times": {"this_property": ["r²SCAN single point, 2 runs (7 atoms): 8 s (48 k-points) and 9 s (144 k-points) on 4 vCPUs (AMD EPYC).", "r²SCAN single point with band energies, 2 runs (7 atoms, 48 k-points): 6 s (bands at 3 k-points) and 10 s (bands at 33 k-points) on 4 vCPUs (AMD EPYC).", "r²SCAN+SOC single point with band energies, 2 runs (7 atoms, 48 k-points): 11 s (bands at 26 k-points) and 30 s (bands at 65 k-points) on 16 vCPUs (Intel Xeon).", "BoltzTraP2, band interpolation and Boltzmann transport (7 atoms, 5 bands, 63 irreducible k-points): 4 s on 4 vCPUs (AMD EPYC).", "BoltzTraP2, band interpolation and search for valleys (7 atoms, 5 bands, 63 irreducible k-points): 2 s on 4 vCPUs (AMD EPYC).", "Together these used 14 vCPU-minutes."]}}